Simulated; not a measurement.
{"formula": "C5H6O3", "space_group": "P2_1/c", "property": "electric field gradients and quadrupole couplings", "method": {"name": "r²SCAN+rVV10", "program": "dft", "known_error": "In our tests on 74 crystals, 83 quadrupole couplings of various elements lay typically 10% from the measured ones, and within 25% four times in five, though small ones can be far off."}, "notes": ["The gradients are for atoms at rest. Vzz is the tensor's principal value of largest size. A coupling is the size of eQVzz/h, for the isotope's tabulated quadrupole moment Q (Stone, IAEA, INDC(NDS)-0833, 2021). A site's number counts its element's sites in the structure's order.", "Our tests had no ²H. Where water or a CH₃, NH₃ or NH₄ group turns, a measured coupling is an average, and can be far smaller.", "The remaining notes are on the crystal's structure and ground state.", "In a crystal of molecules, the gap in r²SCAN+rVV10 was typically 35 to 45% narrower than by G₀W₀ in our tests."], "caution": "Some of these results are doubtful; see the notes after them.", "values": {"sites": {"C1": {"Vzz_1e21_V_per_m2": 1.09, "asymmetry": 0.5}, "C2": {"Vzz_1e21_V_per_m2": 5.5, "asymmetry": 0.13}, "C3": {"Vzz_1e21_V_per_m2": -1.08, "asymmetry": 0.28}, "C4": {"Vzz_1e21_V_per_m2": 1.48, "asymmetry": 0.27}, "C5": {"Vzz_1e21_V_per_m2": 4.2, "asymmetry": 0.81}, "H1": {"Vzz_1e21_V_per_m2": 2.8, "asymmetry": 0.03, "isotope": "2H", "quadrupole_coupling_size_MHz": 0.194, "highest_NQR_line_MHz": 0.147}, "H2": {"Vzz_1e21_V_per_m2": 2.8, "asymmetry": 0.02, "isotope": "2H", "quadrupole_coupling_size_MHz": 0.193, "highest_NQR_line_MHz": 0.146}, "H3": {"Vzz_1e21_V_per_m2": 2.66, "asymmetry": 0.01, "isotope": "2H", "quadrupole_coupling_size_MHz": 0.184, "highest_NQR_line_MHz": 0.138}, "H4": {"Vzz_1e21_V_per_m2": 2.75, "asymmetry": 0.03, "isotope": "2H", "quadrupole_coupling_size_MHz": 0.19, "highest_NQR_line_MHz": 0.144}, "H5": {"Vzz_1e21_V_per_m2": 2.71, "asymmetry": 0.04, "isotope": "2H", "quadrupole_coupling_size_MHz": 0.187, "highest_NQR_line_MHz": 0.142}, "H6": {"Vzz_1e21_V_per_m2": 2.25, "asymmetry": 0.15, "isotope": "2H", "quadrupole_coupling_size_MHz": 0.155, "highest_NQR_line_MHz": 0.123}, "O1": {"Vzz_1e21_V_per_m2": -15.9, "asymmetry": 0.33, "Vzz_axis": "at 90° to its shortest bond (to C)", "isotope": "17O", "quadrupole_coupling_size_MHz": 9.86, "highest_NQR_line_MHz": 2.89}, "O2": {"Vzz_1e21_V_per_m2": 12.2, "asymmetry": 0.21, "Vzz_axis": "at 46° to the line to its nearest atom, an H", "isotope": "17O", "quadrupole_coupling_size_MHz": 7.56, "highest_NQR_line_MHz": 2.25}, "O3": {"Vzz_1e21_V_per_m2": -12.8, "asymmetry": 0.37, "Vzz_axis": "at 87° to its shortest bond (to C)", "isotope": "17O", "quadrupole_coupling_size_MHz": 7.94, "highest_NQR_line_MHz": 2.32}}}, "structure": {"cell": {"a": 8.689, "b": 5.239, "c": 11.586, "beta": 108.15}, "sites": [["C", "4e", 0.1335, 0.1771, 0.1333], ["C", "4e", 0.161, 0.218, 0.2675], ["C", "4e", 0.2018, 0.0518, 0.6284], ["C", "4e", 0.256, 0.0373, 0.7708], ["C", "4e", 0.3365, 0.0304, 0.5748], ["H", "4e", 0.0086, 0.1403, 0.0787], ["H", "4e", 0.1086, 0.5882, 0.088], ["H", "4e", 0.2133, 0.0298, 0.1164], ["H", "4e", 0.2171, 0.629, 0.3111], ["H", "4e", 0.3863, 0.0646, 0.8135], ["H", "4e", 0.4421, 0.7007, -0.0042], ["O", "4e", 0.1172, 0.1045, 0.3422], ["O", "4e", 0.3531, 0.6997, 0.0352], ["O", "4e", 0.4272, 0.2097, 0.5727]], "relaxed_in": "r²SCAN+rVV10", "starting_structure": "a measured one from the Crystallography Open Database"}, "ground_state": {"method": "r²SCAN+rVV10", "program": "dft", "energy_above_hull_meV_per_atom": 239, "magnetic_order": "none"}, "notes_on_the_results": {"notes": ["By Löwdin's projections, O1's p orbital along the axis of Vzz holds 1.82 electrons, and the two across it 1.45 each on average; O2's p orbital along the axis of Vzz holds 1.36 electrons, and the two across it 1.73 each on average; O3's p orbital along the axis of Vzz holds 1.80 electrons, and the two across it 1.50 each on average. These counts move charge from anions to cations, so they compare only between sites with like neighbours, and to about 0.03 electron. In our tests such counts followed large changes of a gradient, but not always those of about 10%.", "Where the asymmetry is near 1, Vzz's sign and axis say little.", "The remaining notes are on the crystal's structure and ground state.", "Its volume ends 5% smaller than in the measured structure from which it began. The calculation leaves out thermal and zero-point expansion.", "Another structure of this formula, a measured one (COD 2214563) in space group P2_12_12_1, made of separate C₅H₆O₃ molecules whose atoms are bonded differently, lies 53 meV per atom below the crystal."]}, "run_times": {"this_property": ["r²SCAN+rVV10 single point with electric field gradients (56 atoms, 90 k-points): 17 s on 16 vCPUs (AMD EPYC).", "r²SCAN+rVV10 single point (56 atoms, 90 k-points): 34 s on 16 vCPUs (AMD EPYC).", "Together these used 14 vCPU-minutes."]}}